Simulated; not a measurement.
{"formula": "Fr2TlScF6", "space_group": "Fm-3m", "property": "band gap", "method": {"name": "HSE06, without phonons or spin–orbit coupling, but for the values that name the coupling", "program": "dft", "known_error": "In our tests on ten halides of Tl or Pb, HSE06 without spin–orbit coupling missed the measured gap by 0.3 eV on average, either way."}, "notes": ["HSE06's band edges were sought on its k-mesh, at points where the ground state's bands lie at or near their edges, and where its own levels pointed to a narrower gap. So a place that symmetry doesn't fix is usually taken from those bands, and is only rough.", "The change that spin–orbit coupling makes to the gap is from HSE06 made self-consistent with it.", "In our tests on five halides of Tl or Pb, HSE06's gap with the coupling was 0.4 to 1.0 eV narrower than the measured one.", "Coordinates of k are in the reciprocal axes of the conventional cell.", "The remaining notes are on the crystal's structure and ground state.", "Nearly all the compounds of Fr from which the hull is built are copies of like elements' compounds, so a missing competing phase is likelier than usual."], "structure": {"cell": {"a": 9.441}, "sites": [["Fr", "8c", 0.25, 0.25, 0.25], ["Tl", "4a", 0, 0, 0], ["Sc", "4b", 0.5, 0.5, 0.5], ["F", "24e", 0.2858, 0, 0]], "relaxed_in": "r²SCAN", "starting_structure": "a guess, made by putting other elements into another crystal's structure, with its cell estimated from like compounds, by learned potentials and a fit to DFT's volumes"}, "values": {"band_gap_eV": 6.26, "gap_type": "indirect", "valence_top_at": "L", "conduction_bottom_at": "near k = (0.52, 0, 0)", "least_direct_gap_eV": 6.56, "least_direct_gap_at": "near k = (0.52, 0, 0)", "band_gap_with_spin_orbit_eV": 5.96, "least_direct_gap_with_spin_orbit_eV": 6.12}, "ground_state": {"method": "r²SCAN", "program": "dft", "energy_above_hull_meV_per_atom": 0, "band_gap_eV": 5.56, "band_gap_with_spin_orbit_eV": 5.21, "magnetic_order": "none"}, "run_times": {"this_property": ["HSE06 single point with band energies, 2 runs (10 atoms): 10 s (16 k-points, bands at 3 k-points) and 18 s (3×3×3 k-mesh, bands at 5 k-points) on 16 vCPUs (Intel Xeon).", "HSE06+SOC single point with band energies (10 atoms, 16 k-points, bands at 3 k-points): 5.5 min on 32 vCPUs (Intel Xeon).", "Together these used 3.0 vCPU-hours."]}}